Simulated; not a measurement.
{"formula": "Ca4SiN4", "space_group": "P2_1/c", "property": "point defect", "of": {"defect": "interstitial H"}, "method": {"name": "HSE06 supercell at one k-point, with the atoms held where r²SCAN left them after a search in PBEsol, and corrected for its size", "program": "VASP 6.6.1, with our DFT code for the band gap and the permittivities, and pydefect 0.10.1 for the correction", "known_error": "Hydrogen's levels were 0.09 eV from measured ones on average in eight semiconductors."}, "notes": ["Charges from +1 to −1 were calculated, in a supercell of 72 atoms whose images lie 10.9 Å apart. There, at one mean-value k-point, away from Γ, VASP relaxed twelve defect structures with PBEsol, and then, with r²SCAN, the best at each charge that the defect held. A relaxation stops, often at its first step in the second functional, once it is predicted to gain under 4 meV more in the first or 8 meV in the second, and that gain is counted. One that runs out of steps may have up to 50 meV left. The size correction (after Kumagai and Oba) uses a static permittivity of 13.2 to 17.7 by axis.", "Only its likeliest places were calculated, so a lower one may have been missed. Only the nearest neighbours are listed, so longer bonds may be left out.", "The remaining notes are on the crystal's structure and ground state.", "The gap in r²SCAN is typically 20 to 30% too narrow, by our tests."], "caution": "Some of these results are doubtful; see the notes after them.", "values": {"host_band_gap_eV": 2.46, "stable_charges": null, "transition_levels": [{"charges": "+1/-1", "above_valence_band_eV": null, "below_conduction_band_eV": null}]}, "structure": {"cell": {"a": 9.138, "b": 5.958, "c": 10.952, "beta": 116.29}, "sites": [["Ca", "4e", 0.0459, 0.0805, 0.3787], ["Ca", "4e", 0.149, 0.0776, 0.154], ["Ca", "4e", 0.3548, 0.6514, 0.2317], ["Ca", "4e", 0.4194, 0.244, 0.4563], ["Si", "4e", 0.233, 0.6464, 0.4516], ["N", "4e", 0.0941, 0.7458, 0.5114], ["N", "4e", 0.1626, 0.0684, 0.8256], ["N", "4e", 0.3001, 0.621, 0.8885], ["N", "4e", 0.3984, 0.5306, 0.6047]], "relaxed_in": "r²SCAN", "starting_structure": "a measured one from the Crystallography Open Database"}, "ground_state": {"method": "r²SCAN", "program": "our DFT code", "energy_above_hull_meV_per_atom": 0, "magnetic_order": "none"}, "notes_on_the_results": {"notes": ["VASP then ran HSE06 on two of the defect's structures and on the perfect cell, with the atoms held. Those are the states that were stable in r²SCAN or might become so, and the hybrid hasn't tested any other charge. The valence-band top is the perfect cell's highest level, moved by r²SCAN's step from its k-point to the true top, and the gap of 2.5 eV is HSE06's by our DFT code.", "As the Fermi level rises through the gap, the defect's charge seems to go from +1 to −1. (+1/−1) isn't settled: at a charge of 0, the search for a trapped electron found only one that has at most a quarter of its orbital on any one atom, and whose depth this method can't give. Such a carrier can still be a small polaron that one atom shares with its neighbours. By r²SCAN or r²SCAN+rVV10, with the self-interaction taken out, most that we examined had over two thirds of their orbital on seven atoms. Whatever that state's energy, the charges +1 and −1 cross 1.58 eV above the valence-band top and 0.88 eV below the conduction-band bottom, so the donor level is at least that deep. The charge of −1 may not be stable at all, since the state at a charge of 0 may lie lower.", "Counting from the valence-band top, the study from r²SCAN's energies, in the same gap, has (+1/−1) unsettled at 1.51 eV.", "At a charge of +1, it has 1 N at 1.03 Å. At a charge of −1, it has 4 Ca at 2.15 to 2.44 Å.", "HSE06 often makes so wide a gap too narrow, by a few tenths of an eV or, in the widest, by over 2 eV, so levels may lie further from one edge or both than is given, and one just inside the true gap may be missed.", "The remaining notes are on the crystal's structure and ground state.", "Learned potentials relaxed some other structures of this formula and put them higher, and DFT didn't calculate them, so one may still be lower."]}, "run_times": {"this_property": ["Our DFT code, r²SCAN single point (36 atoms, 24 k-points): 13 s on 4 vCPUs (Intel Xeon 6975P-C).", "Our DFT code, HSE06 single point (36 atoms, 24 k-points): 2.1 min on 32 vCPUs (AMD EPYC).", "Our DFT code, r²SCAN single point with band energies (36 atoms, 50 k-points, bands at 4 k-points): 9 s on 16 vCPUs (AMD EPYC).", "Our DFT code, r²SCAN DFPT Γ-point phonons, permittivity and Born charges with their ground state (36 atoms, 36 k-points, further k-points of its own for the field's response): 1.9 min on 16 vCPUs (AMD EPYC).", "pydefect, finite-size charge corrections, 17 runs: 2 to 3 s each on 4 vCPUs, summing to 36 s.", "Its runs, timed or not, include those on the perfect crystal, and the semilocal search for the defect's structures."]}}